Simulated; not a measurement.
{"material": "amorphous Ge₅₀Si₅₀ oxide", "family": "silicate glasses and oxynitrides", "design": {"base": "Si", "second": "Ge", "second_percent": 50, "third": null, "third_percent": 0, "fourth": null, "fourth_percent": 0, "nitrogen": 0}, "nominal_atomic_percent": {"Ge": 16.67, "O": 66.67, "Si": 16.67}, "method": "One cell of this glass, which learned potentials quenched from the melt and DFT then relaxed. One cell's values scatter about the glass's. Springs kept the hot anions from pairing. So fast a quench leaves more disorder than a real glass has, and the composition may really crystallise or unmix. VASP then calculated the cells in r²SCAN+rVV10 at one k-point, without spin. A cell counts as relaxed if no force is over 0.15 eV/Å. A learned potential proposes how the ions follow a strain or a field, and directions in which it slides are pinned. That can leave one cell's modulus a fifth too high. The moduli are Voigt's averages, an upper bound. Neighbours are counted within 1.32 times the cation's usual distance to its three nearest anions, and their means are over the cations. The mean bond length averages each kind of bond's median. The formation energy is from the elements' crystals and molecules, whose runs had their own cutoff and k-meshes, with no correction. The electrons' responses are plain r²SCAN's. The spectrum is of independent electrons on a finer mesh, with the empty bands raised by HSE06's shift. Tauc's line is fitted where α is 30,000 to 200,000 per cm, and no gap is given where it ends well below the cells' lowest transitions. The index is at 633 nm, from ε∞ in a finite field, with that spectrum's dispersion.", "check_against_measurements": {"summary": "Against measurements on dense films and bulk glasses of oxides and oxynitrides, this method's mean error, and its root-mean-square error in a change, were: density 1% low and 5% (45 cases); Young's modulus 18% low and 21% (29 cases); index 1% high and 3% (34 cases); dielectric constant κ 3% low and 37% (76 cases); Tauc gap 13% low and 23% (31 cases, and 1 with no value). Over amorphous materials of all sorts, they were 1% high and 2% for 50 bond lengths, and 1% high and 13% for 53 coordination numbers. No formation energy or thermal conductivity was compared.", "properties": {"density": {"bar": "met", "least_change_taken_as_resolved": "12%"}, "Young's modulus": {"bar": "missed, with an error in a change of 21% (23% among films), against a bar of 11% and 64% for predicting no change", "least_change_taken_as_resolved": "26%"}, "refractive index": {"bar": "missed, with an error in a change of 4.1% among films, against a bar of 3.5% and 19% for predicting no change", "least_change_taken_as_resolved": "7%"}, "dielectric constant κ": {"bar": "missed, with an error in a change of 37% (45% among films), against a bar of 15% and 90% for predicting no change", "least_change_taken_as_resolved": "45%"}, "Tauc gap": {"bar": "missed, with an error in a change of 23%, against a bar of 9% and 39% for predicting no change", "least_change_taken_as_resolved": "26%"}, "mean bond length": {"bar": "missed, with an error in a change of 2.7% among films, against a bar of 2% and 22% for predicting no change", "least_change_taken_as_resolved": "4%"}, "mean coordination number": {"bar": "missed, with an error in a change of 13% (15% among films), against a bar of 10% and 69% for predicting no change", "least_change_taken_as_resolved": "17%"}}}, "atoms_in_the_cell": {"Ge": 17, "O": 68, "Si": 17}, "density_g_per_cm3": 2.911, "youngs_modulus_gpa": 57.911, "mean_coordination": 4.059, "mean_bond_length_angstrom": 1.688, "formation_energy_ev_per_atom": -2.316, "static_dielectric_constant": 4.726, "refractive_index": 1.534, "tauc_gap_ev": 5.466, "bulk_modulus_gpa": 37.308, "shear_modulus_gpa": 23.327, "electronic_dielectric_constant": 2.319, "hse06_gap_between_levels_at_gamma_ev": 5.482, "failures": [], "structure_from_the_learned_potential": {"cubic_cell_side_angstrom": 11.73, "positions_angstrom": {"Ge": [[4.426, 4.005, 5.623], [7.126, 7.112, 7.292], [7.379, 11.375, 2.452], [0.215, 7.54, 9.574], [9.542, 10.966, 4.375], [5.698, 1.082, 0.279], [10.671, 8.466, 5.682], [11.337, 10.308, 8.315], [4.585, 7.919, 3.508], [0.318, 3.053, 0.89], [9.882, 10.827, 11.166], [5.31, 0.063, 4.765], [4.037, 10.313, 1.126], [6.713, 9.364, 5.258], [3.481, 5.624, 0.914], [0.603, 6.024, 1.93], [0.856, 11.396, 5.748]], "O": [[2.811, 11.461, 1.603], [10.428, 11.135, 9.54], [2.959, 7.878, 6.826], [0.462, 11.552, 7.451], [1.28, 1.257, 5.221], [8.613, 2.993, 0.917], [7.628, 10.623, 4.461], [9.954, 6.9, 6.064], [6.318, 8.481, 11.304], [2.653, 1.964, 3.046], [9.352, 0.846, 5.301], [3.635, 9.083, 11.701], [10.701, 7.379, 10.765], [6.092, 7.999, 4.406], [11.342, 2.858, 2.496], [8.252, 10.202, 11.032], [9.606, 4.724, 7.525], [5.354, 3.802, 4.166], [7.562, 8.651, 6.591], [9.607, 9.131, 4.479], [4.144, 4.294, 1.808], [7.191, 0.885, 1.152], [10.259, 3.38, 4.829], [7.381, 3.79, 8.758], [4.255, 7.329, 9.997], [5.727, 0.087, 3.08], [6.06, 2.083, 10.595], [7.197, 9.784, 1.73], [2.865, 3.301, 5.352], [1.638, 6.808, 10.175], [8.754, 7.976, 0.652], [10.879, 2.86, 11.351], [0.74, 4.741, 0.734], [3.291, 5.724, 8.33], [10.382, 9.413, 7.16], [4.578, 9.336, 2.482], [4.767, 6.811, 0.755], [8.003, 2.947, 6.318], [6.882, 1.392, 8.194], [7.197, 5.453, 6.618], [9.398, 4.675, 2.726], [4.288, 1.848, 0.947], [8.105, 2.59, 3.578], [11.208, 7.316, 1.628], [8.54, 6.939, 8.354], [0.107, 5.285, 3.463], [10.802, 9.648, 0.359], [9.89, 0.601, 0.285], [5.434, 7.281, 7.642], [3.021, 8.053, 4.266], [3.84, 0.867, 5.129], [6.512, 1.05, 5.562], [3.268, 5.057, 10.994], [2.264, 6.564, 1.806], [0.663, 9.156, 9.112], [9.119, 11.571, 2.764], [6.795, 4.478, 2.173], [4.211, 5.682, 5.935], [11.31, 6.585, 8.275], [0.64, 8.08, 5.439], [1.642, 1.956, 0.657], [5.173, 11.156, 0.065], [5.34, 3.119, 6.849], [5.244, 10.28, 5.625], [8.66, 2.018, 10.176], [4.862, 6.225, 3.218], [11.323, 10.874, 4.689], [2.153, 10.203, 5.656]], "Si": [[10.366, 8.069, 0.459], [6.544, 2.051, 6.765], [3.983, 6.672, 7.192], [7.231, 2.313, 9.509], [2.189, 8.576, 5.552], [9.889, 6.342, 7.583], [5.331, 4.736, 2.838], [2.869, 1.373, 1.559], [8.185, 3.666, 2.319], [4.786, 7.981, 11.367], [10.748, 4.075, 3.421], [9.463, 2.1, 11.586], [2.656, 1.848, 4.649], [8.997, 2.345, 4.917], [8.066, 4.314, 7.381], [7.611, 9.106, 0.326], [3.092, 6.205, 9.856]]}}, "structure_relaxed_by_dft": {"cubic_cell_side_angstrom": 11.69, "positions_angstrom": {"Ge": [[4.406, 4.002, 5.61], [7.118, 7.101, 7.261], [7.353, 11.344, 2.448], [0.222, 7.512, 9.552], [9.513, 10.926, 4.346], [5.68, 1.078, 0.274], [10.626, 8.428, 5.653], [11.294, 10.279, 8.287], [4.575, 7.873, 3.503], [0.321, 3.051, 0.875], [9.852, 10.802, 11.137], [5.253, 0.065, 4.724], [4.025, 10.277, 1.138], [6.693, 9.335, 5.227], [3.462, 5.59, 0.91], [0.617, 6.017, 1.954], [0.851, 11.366, 5.72]], "O": [[2.8, 11.426, 1.625], [10.364, 11.105, 9.497], [2.948, 7.866, 6.82], [0.459, 11.524, 7.424], [1.237, 1.279, 5.192], [8.592, 2.994, 0.904], [7.596, 10.601, 4.419], [9.912, 6.857, 6.029], [6.293, 8.456, 11.268], [2.621, 1.997, 3.029], [9.315, 0.826, 5.303], [3.606, 9.036, 11.679], [10.667, 7.343, 10.741], [6.095, 7.949, 4.389], [11.3, 2.848, 2.482], [8.219, 10.186, 11.011], [9.58, 4.693, 7.499], [5.337, 3.758, 4.158], [7.547, 8.649, 6.574], [9.562, 9.09, 4.445], [4.107, 4.256, 1.812], [7.181, 0.888, 1.138], [10.229, 3.363, 4.828], [7.349, 3.771, 8.719], [4.245, 7.289, 9.961], [5.684, 0.104, 3.04], [6.029, 2.08, 10.55], [7.161, 9.747, 1.742], [2.833, 3.318, 5.341], [1.644, 6.778, 10.154], [8.726, 7.953, 0.663], [10.847, 2.888, 11.286], [0.768, 4.74, 0.746], [3.288, 5.688, 8.291], [10.339, 9.373, 7.135], [4.571, 9.305, 2.499], [4.762, 6.768, 0.754], [7.968, 2.93, 6.287], [6.864, 1.366, 8.157], [7.179, 5.439, 6.58], [9.369, 4.667, 2.727], [4.279, 1.847, 0.951], [8.08, 2.572, 3.565], [11.178, 7.306, 1.65], [8.527, 6.92, 8.334], [0.126, 5.264, 3.482], [10.779, 9.623, 0.366], [9.897, 0.62, 0.29], [5.426, 7.266, 7.624], [3.012, 8.014, 4.257], [3.792, 0.876, 5.108], [6.467, 1.037, 5.53], [3.263, 5.006, 10.951], [2.276, 6.557, 1.821], [0.665, 9.134, 9.097], [9.105, 11.545, 2.736], [6.764, 4.446, 2.153], [4.213, 5.686, 5.9], [11.289, 6.566, 8.239], [0.636, 8.047, 5.42], [1.641, 1.951, 0.631], [5.154, 11.109, 0.058], [5.315, 3.11, 6.837], [5.204, 10.231, 5.578], [8.631, 1.992, 10.134], [4.845, 6.18, 3.217], [11.293, 10.822, 4.653], [2.152, 10.177, 5.634]], "Si": [[10.337, 8.046, 0.474], [6.511, 2.032, 6.736], [3.977, 6.659, 7.169], [7.203, 2.296, 9.468], [2.183, 8.55, 5.538], [9.867, 6.311, 7.554], [5.307, 4.694, 2.83], [2.856, 1.378, 1.555], [8.161, 3.652, 2.309], [4.767, 7.945, 11.332], [10.719, 4.061, 3.423], [9.442, 2.107, 11.533], [2.617, 1.871, 4.63], [8.968, 2.329, 4.908], [8.038, 4.295, 7.346], [7.58, 9.078, 0.336], [3.088, 6.16, 9.819]]}}, "run_times": ["melt and quench on the learned potential PET-MAD-S 1.6 (with VASP's single points, to correct its pressure), 6 runs (102 atoms): 4,140 to 12,343 s each on 4 vCPUs (AMD EPYC, Intel Xeon).", "r²SCAN+rVV10 relaxation in VASP, 6 runs (102 atoms): 660 to 1,253 s each on 16 vCPUs (AMD EPYC, Intel Xeon).", "r²SCAN response to a field in VASP, 4 runs (102 atoms): 1,371 to 3,513 s each on 16 vCPUs (AMD EPYC, Intel Xeon).", "r²SCAN+rVV10 force constants in VASP, 4 runs (102 atoms): 1,159 to 1,929 s each on 16 vCPUs (AMD EPYC).", "r²SCAN+rVV10 elastic constants in VASP, 6 runs (102 atoms): 1,982 to 3,328 s each on 16 vCPUs (AMD EPYC, Intel Xeon).", "HSE06 levels in VASP, 4 runs (102 atoms): 207 to 339 s each on 16 vCPUs (AMD EPYC).", "r²SCAN optical spectrum in VASP, 4 runs (102 atoms): 770 to 1,156 s each on 16 vCPUs (AMD EPYC, Intel Xeon).", "r²SCAN response to a field in VASP (again, by damped steps, as the Born charges had missed their sum rule), 2 runs (102 atoms): 1,600 to 3,759 s each on 16 vCPUs (AMD EPYC, Intel Xeon)."]}